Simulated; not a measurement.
{"formula": "EuAuSn", "space_group": "Imm2", "property": "Mössbauer parameters", "of": {"nucleus": "151Eu"}, "method": {"name": "r²SCAN", "program": "dft", "known_error": "In our tests its isomer shifts missed 26 measured ones by 1.3 mm/s on average, of a range of 14."}, "notes": ["The parameters are for atoms at rest. Velocities are for the γ ray of 21.54 keV. The coupling is eQVzz, for the ground level's tabulated quadrupole moment Q of +903 mb (Stone, IAEA, INDC(NDS)-0833, 2021). A site's number counts its element's sites in the structure's order.", "The isomer shift is against EuF₃, from the density at the nucleus by a straight line that is fitted to the measured shifts of 26 sites. It spreads the shifts of Eu(II) about half as widely again as they are measured. For Eu(III) it has held only in oxides and a fluoride. Beside Cl and Br, r²SCAN left that ion partly divalent, and its shift 4 mm/s too low. We haven't compared this nucleus's calculated couplings with measured ones.", "Spin–orbit coupling is left out, which can move the gradients at and beside Eu, Au and Sn. In our tests it moved some heavy elements' by next to nothing, and Bi's in Bi₂Se₃ by over half.", "The gradients are those of the magnetic state, whose order, uneven filling of the orbitals or slight distortion can give a site a gradient or an asymmetry that the structure's symmetry forbids.", "In a metal, Eu that is really trivalent or of intermediate valence can come out too nearly divalent, with a shift that is several mm/s too low.", "Where the asymmetry is near 1, the signs and Vzz's axis say little.", "The remaining notes are on the crystal's structure and ground state.", "r²SCAN puts Eu's filled 4f levels too high, which narrows the gap of a compound of divalent Eu or closes it, and its volume can be 5% too small.", "r²SCAN can choose the wrong magnetic order in a metal."], "caution": "The crystal's structure or ground state is in some doubt; see the notes after the results.", "structure": {"cell": {"a": 4.807, "b": 38.324, "c": 8.234}, "sites": [["Eu", "2a", 0, 0, 0], ["Eu", "2b", 0, 0.5, 0.0838], ["Eu", "4d", 0, 0.0986, 0.0744], ["Eu", "4d", 0, 0.1999, 0.0038], ["Eu", "4d", 0, 0.3004, 0.0806], ["Eu", "4d", 0, 0.3989, 0.0092], ["Au", "4d", 0, 0.0448, 0.375], ["Au", "4d", 0, 0.1406, 0.7083], ["Au", "4d", 0, 0.2559, 0.7079], ["Au", "4d", 0, 0.3448, 0.7089], ["Au", "4d", 0, 0.4402, 0.3767], ["Sn", "4d", 0, 0.0593, 0.7043], ["Sn", "4d", 0, 0.1601, 0.3777], ["Sn", "4d", 0, 0.2397, 0.3767], ["Sn", "4d", 0, 0.3591, 0.3799], ["Sn", "4d", 0, 0.4605, 0.7066]], "relaxed_in": "r²SCAN", "starting_structure": "a measured one from the Crystallography Open Database"}, "values": {"sites": {"Eu1": {"isomer_shift_mm_per_s": -9.8, "quadrupole_coupling_mm_per_s": -1.72, "Vzz_1e21_V_per_m2": -1.37, "asymmetry": 0.18, "Vzz_axis": "along b"}, "Eu2": {"isomer_shift_mm_per_s": -9.9, "quadrupole_coupling_mm_per_s": 3.03, "Vzz_1e21_V_per_m2": 2.41, "asymmetry": 0.43, "Vzz_axis": "along c"}, "Eu3": {"isomer_shift_mm_per_s": -9.7, "quadrupole_coupling_mm_per_s": 4.04, "Vzz_1e21_V_per_m2": 3.21, "asymmetry": 0.74, "Vzz_axis": "towards a neighbouring Sn"}, "Eu4": {"isomer_shift_mm_per_s": -10.1, "quadrupole_coupling_mm_per_s": -3.11, "Vzz_1e21_V_per_m2": -2.47, "asymmetry": 0.82, "Vzz_axis": "at 63° to its shortest bond (to Au)"}, "Eu5": {"isomer_shift_mm_per_s": -9.9, "quadrupole_coupling_mm_per_s": -2.26, "Vzz_1e21_V_per_m2": -1.8, "asymmetry": 0.93, "Vzz_axis": "at 71° to its shortest bond (to Sn)"}, "Eu6": {"isomer_shift_mm_per_s": -9.7, "quadrupole_coupling_mm_per_s": 3.44, "Vzz_1e21_V_per_m2": 2.74, "asymmetry": 0.45, "Vzz_axis": "at 54° to its shortest bond (to Au)"}}, "mean_isomer_shift_mm_per_s": -9.9}, "ground_state": {"method": "r²SCAN", "program": "dft", "energy_above_hull_meV_per_atom": 0, "magnetic_order": "antiferromagnetic", "kind_of_order_is_decided_in_this_method": false}, "notes_on_the_results": {"notes": ["No hyperfine field is given, since in our tests at Eu and Gd its contact part was 3 to 8 times the whole measured field.", "The remaining notes are on the crystal's structure and ground state.", "The magnetic order is undecided, since the lowest states are too close to rank with confidence.", "Spin–orbit coupling takes the ground state's density of states at the Fermi level from 0.50 to 0.91 per eV per atom. So large a change may come from a sharp peak, and is then unreliable."]}, "run_times": {"this_property": ["r²SCAN single point with electric field gradients, 2 runs (60 atoms, spin-polarised): 17 min (60 k-points) and 25 min (80 k-points) on 32 vCPUs (Intel Xeon)."]}}